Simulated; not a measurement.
{"formula": "Sc2NiAg", "space_group": "P4/mmm", "property": "optical response and colour of a metal", "method": {"name": "r²SCAN", "program": "dft", "known_error": "In our tests on 21 metals, its reflectance near 633 nm missed the measured one by 4 percentage points in the median, but by 19 to 28 in copper, TiN and AuAl₂, and in an earlier test by 38 in VN."}, "notes": ["The spectrum is that of independent particles, without local fields or spin–orbit coupling. The free electrons' damping isn't calculated, but taken as 0.1 eV. The transitions between bands are smeared by 0.1 eV, and their lifetimes, which would smooth peaks and dips, are left out.", "A reflectance is a flat surface's at normal incidence, and the colour is that of its mirror reflection in daylight. They and ε are means over polarisations. The film is free-standing and has that mean ε, and the sunlight is AM1.5G. The sphere is far smaller than the wavelength, and a value for a range is a mean over photon energy. The dip is the lowest clear local minimum from 390 to 750 nm, and its place is only rough.", "r²SCAN puts the filled d bands of Ag too high, so any transitions from them begin too low, in a true metal by some tenths of an eV.", "The lowest plasmon is taken as the first energy at which ε₁ rises through zero with an ε₂ under 2, or under 5 if that zero is sharp. The strongest peak of energy loss can lie far higher."], "caution": "The crystal's structure or ground state is in some doubt; see the notes after the results.", "structure": {"cell": {"a": 4.648, "c": 3.298}, "sites": [["Sc", "2e", 0, 0.5, 0.5], ["Ni", "1a", 0, 0, 0], ["Ag", "1c", 0.5, 0.5, 0]], "relaxed_in": "r²SCAN", "starting_structure": "a calculated one from the Alexandria database"}, "values": {"unscreened_plasma_energy_of_free_electrons_eV": 5.81, "polarisation_of_plasmon_and_onset": "none, as they are those of the mean ε", "lowest_plasmon_eV": 5.62, "interband_onset_eV": null, "reflectance_percent": {"450 nm": 37, "550 nm": 40, "633 nm": 37, "650 nm": 38}, "permittivity_at_633_nm": {"ε1": 0.63, "ε2": 8.2}, "dip_in_reflectance": {"wavelength_nm": 430, "reflectance_percent": 36}, "interband_ε2": {"0.5 eV": 28, "0.75 eV": 14, "1 eV": 9.1, "1.25 eV": 6.0, "1.5 eV": 5.0, "2 eV": 8.0, "3 eV": 10, "5 eV": 5.7}, "colour_CIELAB": {"L*": 69, "a*": -4, "b*": 2, "C*": 4}, "sunlight_absorbed_by_an_opaque_piece_percent": 41, "daylight_through_a_10_nm_film_percent": 41, "width_of_hyperbolic_range_eV": 0.0, "absorption_of_a_small_sphere_in_water_um2_per_um3": {"400 to 700 nm": 21, "700 to 1350 nm": 11}, "mean_interband_ε2_from_800_to_2500_nm": 10}, "ground_state": {"method": "r²SCAN", "program": "dft", "energy_above_hull_meV_per_atom": 68, "magnetic_order": "none"}, "notes_on_the_results": {"notes": ["The mean ε₁ first rises through zero at 1.90 eV, but with an ε₂ of 8.0 that is too damped to count as a plasmon. The lowest zero that is sharp, or has little loss, is the plasmon at 5.62 eV. By axis, the lowest plasmons are: none under 8 eV (a zero at 1.92 eV is too damped) across c and 5.61 eV (a zero at 1.86 eV is too damped) along c.", "Up to 8 eV, the mean ε₂ of the transitions between bands has local peaks of 11 at 3.2 eV and 7.1 at 6.4 eV. It is already over 1 at 0.3 eV, the lowest energy that is looked at, so no onset is given. A clear window, in which it stays under 1 just above the plasmon, is looked for only where the plasmon lies under 5 eV.", "Between 0.5 and 5 eV, a small sphere of it in water absorbs with its most prominent peak at 1.61 eV, where its cross-section for each volume is 26 μm² per μm³ and ε is −4.1 + 6.7i. By 5 eV that cross-section has risen further, to 88. The sphere's plasmon needs ε₁ near −3.5 and a small ε₂.", "From 6.48 eV to 6.66 eV, ε₁ is negative for one polarisation and positive for another, and that is the widest of several such stretches. But to count as hyperbolic it has to be larger in size than ε₂ in both, and no such range is 0.05 eV wide. Within that stretch it comes nearest at 6.54 eV, where ε is 0.37 + 6.8i across c and −0.43 + 7.8i along c.", "The remaining notes are on the crystal's structure and ground state.", "Another structure of this formula, one from Alexandria in space group P4/mmm too but with its atoms arranged differently, lies 66 meV per atom below the crystal."]}, "run_times": {"this_property": ["r²SCAN single point with independent-particle optics (4 atoms, 800 k-points, 200-point k-mesh for the optics, 68 bands, k·p interpolation between the k-points): 65 s on 4 vCPUs (Intel Xeon)."]}}